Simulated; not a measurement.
{"formula": "C6H8F5NS", "space_group": "P-1", "property": "relaxed structure and formation energy", "method": {"name": "r²SCAN+rVV10", "program": "dft", "known_error": "On molecular and organic crystals with hydrogen in our tests, none with a Hubbard U, it put 14 formation energies 0.1 eV per atom below their measured enthalpies, and made volumes 5% too small, on average. Its competing phases and elements may have used any of our builds. Put on one zero, their energies agreed within 0.13 meV per atom in nine of ten, but about one magnetic run in fifty ended in another state."}, "notes": ["The hull is built from a list of measured and predicted phases of these elements, in the same method. Most of those were relaxed by a learned potential and then loosely by DFT, which in a few left the potential's cell as it was.", "The formation energy leaves out zero-point energy, which matters with so much hydrogen, and in our tests those of compounds rich in N–H bonds lay 0.06 to 0.19 eV per atom below their measured enthalpies.", "The cohesive energy is relative to free atoms, and not to free molecules.", "An organic compound can lie far above the hull and still keep, since its bonds change only over high barriers.", "The groups are judged by their atoms' distances, and leave out bonds to metals.", "A label such as C1 counts that element's sites, in the structure's order.", "The formation energy is relative to graphite, H₂ molecules, N₂ molecules, orthorhombic S₈ and F₂ molecules.", "Our list of phases has no other structure of this formula, so none was compared.", "In a crystal of molecules, the gap in r²SCAN+rVV10 was typically 35 to 45% narrower than by G₀W₀ in our tests."], "caution": "Some of these results are doubtful; see the notes after them.", "values": {"formation_energy_eV_per_atom": -0.646, "energy_above_hull_meV_per_atom": 294, "cohesive_energy_eV_per_atom": 4.32, "band_gap_eV": 3.88, "gap_is_direct": false, "least_direct_gap_eV": 3.9, "density_g_per_cm3": 1.8, "volume_Å3_per_atom": 9.74, "magnetic_order": "none", "covalent_groups_of_non_metals_per_formula_unit": {"C6H8N": 1, "SF4": 1}, "dimensions_of_bonding": 0, "is_polar": false, "nearest_neighbours_Å": {"H–N": 1.04, "C–H": 1.08, "C–C": 1.37, "S–F": 1.58, "H–F": 1.61}, "neighbours": {"C1": "3 C (2 at 1.40 and 1 at 1.49 Å)", "C2 and C4": "1 H at 1.08 Å and 2 C at 1.37 to 1.40 Å (C–C–C 120°)", "C3 and C6": "1 H at 1.08 Å, 1 N at 1.34 Å and 1 C at 1.37 to 1.38 Å (N–C–C 120°)", "C5": "3 H at 1.09 Å and 1 C at 1.49 Å", "H1, H2, H3, H4, H5, H6 and H8": "1 C at 1.08 to 1.09 Å", "H7": "1 N at 1.04 Å, facing 1 F at 1.61 Å (N–H···F 165°)", "N": "1 H at 1.04 Å and 2 C at 1.34 Å (C–N–C 122°)", "S": "5 F at 1.58 to 1.95 Å", "F1, F2, F3 and F4": "1 S at 1.58 to 1.75 Å", "F5": "1 H at 1.61 Å (bonded to another atom) and 1 S at 1.95 Å"}, "lowest_mixture_of_other_formulas": [{"formula": "NH4(HF)3F", "space_group": "R3c", "share_of_atoms": 0.571, "formation_energy_eV_per_atom": -1.365, "structure_is_from": "the Materials Project"}, {"formula": "C", "share_of_atoms": 0.286}, {"formula": "HF", "space_group": "Cmc2_1", "share_of_atoms": 0.095, "formation_energy_eV_per_atom": -1.678, "structure_is_from": "our own calculations"}, {"formula": "S", "share_of_atoms": 0.048}], "energy_above_that_mixture_meV_per_atom": 294}, "measured": ["The calculation began from the structure of COD 4348318 (doi:10.1021/acs.inorgchem.6b01112).", "Measured: volume 10.81 Å³/atom (153 K, diffraction)."], "structure": {"cell": {"a": 7.09, "b": 7.74, "c": 8.794, "alpha": 62.31, "beta": 82.83, "gamma": 73.13}, "sites": [["C", "2i", 0.0398, 0.1216, 0.1764], ["C", "2i", 0.053, 0.9396, 0.3258], ["C", "2i", 0.0817, 0.169, 0.6448], ["C", "2i", 0.1136, 0.8117, 0.9395], ["C", "2i", 0.1859, 0.2389, 0.1445], ["C", "2i", 0.2448, 0.9255, 0.9052], ["H", "2i", 0.0795, 0.3104, 0.5321], ["H", "2i", 0.1701, 0.8816, 0.4182], ["H", "2i", 0.1435, 0.3283, 0.2158], ["H", "2i", 0.1304, 0.6729, 0.0581], ["H", "2i", 0.1937, 0.342, 1.0088], ["H", "2i", 0.3315, 0.1377, 0.1927], ["H", "2i", 0.328, 0.1813, 0.7406], ["H", "2i", 0.3637, 0.8834, -0.0077], ["N", "2i", 0.226, 0.0997, 0.7603], ["S", "2i", 0.4604, 0.5485, 0.6607], ["F", "2i", 0.21, 0.5659, 0.7021], ["F", "2i", 0.2871, 0.4786, 0.3497], ["F", "2i", 0.421, 0.7912, 0.6087], ["F", "2i", 0.4805, 0.4972, 0.8552], ["F", "2i", 0.5102, 0.2564, 0.756]], "relaxed_in": "r²SCAN+rVV10", "before_relaxation": {"source": "a measured one from the Crystallography Open Database", "space_group": "P-1", "cell": {"a": 7.261, "b": 8.419, "c": 8.705, "alpha": 61.9, "beta": 82.15, "gamma": 75.28}, "sites": [["C", "2i", 0.0195, 0.1314, 0.152], ["C", "2i", 0.0257, 0.9645, 0.2981], ["C", "2i", 0.1109, 0.1324, 0.6726], ["C", "2i", 0.127, 0.8057, 0.9624], ["C", "2i", 0.1666, 0.2397, 0.1179], ["C", "2i", 0.2593, 0.9093, 0.9267], ["H", "2i", 0.1054, 0.2472, 0.571], ["H", "2i", 0.1254, 0.9167, 0.3788], ["H", "2i", 0.1359, 0.3081, 0.1865], ["H", "2i", 0.1358, 0.6914, 0.065], ["H", "2i", 0.1692, 0.3267, 0.9937], ["H", "2i", 0.2917, 0.1558, 0.151], ["H", "2i", 0.3392, 0.1331, 0.7624], ["H", "2i", 0.3592, 0.866, 0.0062], ["N", "2i", 0.2517, 0.0694, 0.7836], ["S", "2i", 0.4593, 0.5874, 0.6435], ["F", "2i", 0.2249, 0.6223, 0.6573], ["F", "2i", 0.3083, 0.4386, 0.3489], ["F", "2i", 0.4377, 0.79, 0.6041], ["F", "2i", 0.4574, 0.5016, 0.8442], ["F", "2i", 0.4964, 0.2384, 0.7227]]}}, "notes_on_the_results": {"notes": ["DFT reaches this structure both by itself and after a learned potential has taken the relaxation's first steps. No distortion of lower symmetry was looked for, except any that an order of spins or orbitals brings, so the crystal may be unstable against one.", "The crystal's relaxation moved far from the starting structure.", "Its volume ends 10% smaller and its cell's b ends 8% shorter than in the measured structure from which it began. The calculation leaves out thermal and zero-point expansion.", "The strongest bonds, judged by their lengths, form separate C₆H₈N and SF₅ groups, and the shortest contact between those is H–F at 1.61 Å. Between atoms other than H it is F–F at 2.62 Å.", "The relaxed crystal is itself among the listed phases, and the Materials Project or the COD lists a sample in its space group.", "No moments survive from a start with parallel spins.", "The band gap is indirect, from the zone-boundary point k = (0.5, 0, 0) to the zone-boundary point k = (0.5, 0, −0.5). The least direct gap lies at the zone-boundary point k = (0.5, 0, −0.5). Here k is in the reciprocal axes of the conventional cell."]}, "run_times": {"relaxation_and_ground_state": ["The learned potential PET-MAD, first guess at the structure, which DFT may not use (42 atoms): 34 s on 4 vCPUs (AMD EPYC).", "r²SCAN+rVV10 single point, 2 runs (42 atoms, spin-polarised): 11 s (3×3×3 k-mesh) and 12 s (36 k-points) on 16 vCPUs (AMD EPYC).", "r²SCAN+rVV10 relaxation, 4 runs (42 atoms): from 7 s (18 k-points, 2 steps) to 42 s (3×3×3 k-mesh, 17 steps) on 16 vCPUs (AMD EPYC), summing to 86 s.", "r²SCAN+rVV10 single point with band energies, 3 runs (42 atoms, 36 k-points): from 11 s (bands at 15 k-points) to 16 s (bands at 121 k-points) on 16 vCPUs (AMD EPYC), summing to 42 s.", "Together these used 43 vCPU-minutes."]}}